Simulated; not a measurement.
{"formula": "FrNaH2", "space_group": "P4/nmm", "property": "electric field gradients and quadrupole couplings", "method": {"name": "r²SCAN", "program": "dft", "known_error": "In our tests on 74 crystals, 83 quadrupole couplings of various elements lay typically 10% from the measured ones, and within 25% four times in five, though small ones can be far off."}, "notes": ["The gradients are for atoms at rest. Vzz is the tensor's principal value of largest size. A coupling is the size of eQVzz/h, for the isotope's tabulated quadrupole moment Q (Stone, IAEA, INDC(NDS)-0833, 2021). A site's number counts its element's sites in the structure's order.", "We haven't compared a gradient at Fr with measurement, so the known error doesn't cover it.", "Our tests had no ²H.", "The values leave out spin–orbit coupling.", "The remaining notes are on the crystal's structure and ground state.", "Nearly all the compounds of Fr from which the hull is built are copies of like elements' compounds, so a missing competing phase is likelier than usual.", "The gap in r²SCAN is typically 20 to 30% too narrow, by our tests."], "structure": {"origin_choice": 2, "cell": {"a": 4.552, "c": 9.042}, "sites": [["Fr", "2c", 0.25, 0.25, 0.3192], ["Na", "2c", 0.25, 0.25, 0.9213], ["H", "2a", 0.75, 0.25, 0], ["H", "2c", 0.25, 0.25, 0.6714]], "relaxed_in": "r²SCAN", "starting_structure": "a guess, made by putting other elements into another crystal's structure, with its cell estimated from like compounds, by learned potentials and a fit to DFT's volumes"}, "values": {"sites": {"Fr": {"Vzz_1e21_V_per_m2": 9.31, "asymmetry": 0.0}, "Na": {"Vzz_1e21_V_per_m2": 0.29, "asymmetry": 0.0, "Vzz_axis": "along c (towards a neighbouring H)", "isotope": "23Na", "quadrupole_coupling_size_MHz": 0.719, "highest_NQR_line_MHz": 0.36}, "H1": {"Vzz_1e21_V_per_m2": -0.107, "asymmetry": 0.0, "isotope": "2H", "quadrupole_coupling_size_MHz": 0.0074, "highest_NQR_line_MHz": 0.0055}, "H2": {"Vzz_1e21_V_per_m2": 0.089, "asymmetry": 0.0, "isotope": "2H", "quadrupole_coupling_size_MHz": 0.0061, "highest_NQR_line_MHz": 0.0046}}}, "ground_state": {"method": "r²SCAN", "program": "dft", "energy_above_hull_meV_per_atom": 3, "magnetic_order": "none"}, "run_times": {"this_property": ["r²SCAN single point with electric field gradients (8 atoms, 192 k-points): 13 s on 4 vCPUs (Intel Xeon)."]}}